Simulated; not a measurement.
{"material": "amorphous SiO₂/largely crystalline HfO₂ with an oxide layer of 75% Mg and 25% Li", "family": "dipole layers between amorphous silica and largely crystalline hafnia", "design": {"dopant": "Mg", "codopant": "Li", "share": 25}, "added_cations_1e14_per_cm2": {"Li": 1.81, "Mg": 5.44}, "method": "Learned potentials made this structure. NEP89 quenched the two films, and PET-MAD relaxed them, and then, with every mass set to 25 u, melted the middle of the stack at 5000 K, held it at 3200 K for 4.5 ps, cooled it to 1400 K in 9 ps and then to 100 K, and relaxed it. r²SCAN at 500 eV (PAW, Γ point, dipole correction) then relaxed it for up to 12 steps, towards 0.12 eV/Å. Atoms tagged 0 stayed where the potentials put them, and those tagged 2 moved as one body. The undoped stacks' and crystalline oxides' values were calculated beforehand in the DFT code, with the same PAW files. A threshold shift is the vacuum step of a blank, which is the same stack with a layer of HfO₂, less this stack's.", "check_against_measurements": "This method missed its check: for six elements, differences between mean shifts were 0.32 V off, where 0.25 was allowed and predicting no change gives 0.44. That supports a large change's direction, and not its size. The other quantities are unchecked. No measured shift was compared for Li.", "limits": "There is no silicon channel, gate metal or fixed charge, and the layer was put at the interface by hand. The potentials have no explicit long-range electrostatics. PET-MAD's energies favour large dipoles more than r²SCAN's do, so it probably exaggerates differences between layers. The slab's free faces can set its gap. The melt's height is fixed by an assumed volume for each oxide, which the added thickness mostly repeats.", "note": "This is one small glass. Its step scatters from glass to glass by 0.6 to 1.2 V, depending on the layer, so only the mean of many is a prediction. A state's shares are as the DFT code divides it among the atoms, and another division would give other shares.", "zero_of_the_shifts": "The blank only adds HfO₂ to HfO₂, which should shift nothing, yet its vacuum step lies 0.26 ± 0.05 V from that of the stack with no layer, for an unknown cause. So the zero of these shifts is unsure by about that much, and those from the blank were mostly more negative than the measured ones.", "threshold_shift_of_all_cells_V": {"mean": -0.521, "standard_error": 0.086, "cells": 126, "mean_from_the_stack_with_no_layer": -0.262}, "r2SCAN": {"vacuum_step_hafnia_less_silica_eV": -1.211, "slab_gap_eV": 4.178, "highest_filled_state_shares": {"O": 0.94, "Si": 0.02, "Hf": 0.02, "Li": 0.0, "Mg": 0.01}, "lowest_empty_state_shares": {"O": 0.39, "Si": 0.0, "Hf": 0.61, "Li": 0.0, "Mg": 0.0}, "threshold_shift_V": 0.245, "largest_force_left_eV_per_angstrom": 0.069, "dopants": {"Li": {"effective_coordination_number": 3.49, "oxygen_bond_angstrom": 2.001, "share_of_its_oxygens_on_Si": 0.57, "share_of_its_oxygens_on_Hf": 0.57}, "Mg": {"effective_coordination_number": 4.06, "oxygen_bond_angstrom": 2.022, "share_of_its_oxygens_on_Si": 0.43, "share_of_its_oxygens_on_Hf": 0.67}}, "Si_O_Si_bridges": 42, "oxygens_on_one_Si": 12, "O_O_bonds": 0}, "HSE06_on_that_structure": {"vacuum_step_hafnia_less_silica_eV": -1.376, "slab_gap_eV": 5.201}, "structure_from_the_learned_potentials": {"cell_angstrom": [10.5, 10.5, 28.0], "elements": "O Si Si Si O O O Si O O O O O O O Si O O Si Si O O Si O O Si O O Si O Si O Si O Si O O O Si O O O O O Si Si O O O Si O O O O Si O O Si O O O O O Si O Si O Si Si Si O O O O Hf O O O Hf Hf O Hf O Hf Hf O O Hf O O O O Hf O O O O Hf Hf O O O Hf O O Hf O O O O Hf O Hf Hf O O Hf Hf Hf O O O O O O O O O Hf O O Hf Hf Hf Hf O O O O Hf O O O O Li O O Mg Mg Mg Mg O O Mg O O O Li Mg", "tags": "000101011001010100111011011100010111100000010000100101010111101011000101121212111112222212121112122222221121222112121211212212111121221211222111111111111111111", "positions_angstrom": [[7.743, 0.365, 5.613], [9.655, 6.299, 8.232], [7.18, 1.645, 6.488], [8.772, 7.45, 13.137], [1.966, 5.513, 5.815], [2.564, 4.151, 9.546], [10.245, 7.582, 7.447], [1.939, 9.161, 10.323], [0.856, 10.331, 10.783], [6.762, 8.245, 5.418], [7.498, 1.3, 8.066], [8.483, 0.248, 12.342], [8.402, 5.485, 7.581], [7.805, 8.196, 12.039], [0.429, 5.288, 8.153], [8.949, 1.813, 12.124], [3.124, 0.401, 6.839], [3.268, 7.054, 7.577], [4.064, 10.145, 14.94], [6.077, 3.286, 12.35], [4.554, 6.692, 12.564], [9.973, 4.476, 5.862], [4.492, 5.596, 11.349], [3.515, 6.486, 15.146], [5.882, 6.712, 7.406], [0.184, 6.627, 10.947], [8.288, 5.91, 13.417], [7.279, 9.981, 10.118], [1.796, 0.036, 7.709], [5.55, 1.588, 6.289], [4.544, 6.226, 8.164], [1.405, 7.638, 10.523], [3.195, 3.532, 8.256], [9.506, 6.647, 9.805], [1.941, 4.073, 10.998], [9.663, 1.838, 10.618], [0.686, 5.082, 11.152], [1.057, 1.199, 8.604], [6.973, 10.341, 8.615], [4.412, 6.795, 5.279], [4.245, 4.676, 7.782], [9.366, 8.758, 5.427], [4.045, 2.17, 8.364], [5.979, 3.845, 13.93], [7.913, 9.271, 6.008], [8.308, 4.665, 6.184], [7.144, 5.593, 5.38], [2.264, 9.379, 8.755], [3.123, 0.375, 13.791], [2.872, 6.86, 6.0], [5.365, 10.351, 8.257], [4.542, 6.288, 9.841], [7.734, 9.245, 7.656], [6.004, 10.099, 12.43], [6.051, 6.814, 5.794], [1.598, 2.451, 11.102], [7.751, 3.126, 6.158], [7.363, 9.716, 11.722], [3.137, 9.413, 11.369], [4.273, 8.722, 14.124], [3.177, 4.715, 11.833], [1.903, 3.441, 7.244], [10.19, 7.255, 12.331], [0.908, 4.65, 6.721], [5.76, 4.568, 11.398], [4.635, 7.113, 14.151], [0.64, 10.018, 6.738], [0.274, 8.526, 6.247], [4.538, 0.976, 7.407], [0.66, 1.361, 10.224], [1.712, 7.989, 5.609], [7.552, 2.696, 12.042], [0.757, 9.025, 17.031], [2.169, 5.771, 20.9], [10.054, 2.52, 18.609], [10.142, 2.276, 20.693], [0.473, 0.567, 18.789], [2.17, 9.272, 20.903], [4.501, 2.063, 18.596], [4.954, 5.815, 18.488], [5.83, 2.335, 17.1], [10.423, 5.804, 18.542], [8.246, 3.869, 15.793], [3.636, 9.27, 22.3], [6.3, 0.528, 21.198], [7.415, 2.279, 20.901], [4.888, 5.777, 20.716], [6.3, 7.526, 21.198], [3.384, 0.254, 18.723], [4.931, 0.524, 22.673], [3.678, 7.445, 17.926], [7.746, 4.028, 22.717], [9.98, 8.992, 18.57], [5.967, 4.017, 19.136], [0.967, 4.02, 19.067], [7.413, 9.277, 20.903], [5.883, 9.235, 16.979], [3.636, 2.27, 22.3], [8.892, 2.276, 22.281], [10.185, 7.526, 22.648], [7.744, 0.529, 22.716], [10.141, 5.775, 20.693], [3.634, 5.771, 22.298], [4.887, 9.276, 20.717], [5.279, 0.669, 15.169], [1.687, 0.508, 17.065], [2.488, 7.52, 22.716], [8.071, 0.786, 15.367], [2.488, 4.021, 22.716], [4.931, 7.522, 22.673], [1.056, 0.521, 21.181], [3.202, 9.714, 16.276], [2.21, 7.537, 16.275], [1.056, 4.021, 21.178], [0.638, 0.628, 15.39], [2.487, 0.52, 22.721], [7.323, 3.725, 17.589], [8.892, 5.775, 22.28], [2.166, 3.887, 16.62], [3.677, 4.416, 17.891], [10.186, 4.022, 22.649], [0.875, 7.488, 19.147], [10.183, 0.526, 22.649], [4.931, 4.024, 22.674], [1.185, 5.828, 16.85], [4.888, 2.278, 20.717], [5.919, 0.54, 19.017], [8.917, 8.276, 14.485], [4.651, 9.199, 18.535], [9.046, 7.182, 18.063], [2.17, 2.27, 20.902], [7.144, 5.216, 14.793], [1.055, 7.522, 21.178], [8.891, 9.275, 22.281], [6.987, 0.502, 16.925], [7.414, 5.776, 20.901], [0.42, 2.725, 16.804], [2.744, 3.334, 14.886], [7.746, 7.525, 22.715], [6.3, 4.027, 21.199], [10.141, 9.276, 20.693], [6.052, 7.557, 19.086], [8.337, 9.647, 17.752], [6.474, 5.608, 17.047], [1.434, 1.743, 13.934], [4.881, 2.21, 12.41], [8.956, 4.316, 18.611], [4.423, 2.46, 14.404], [9.52, 2.093, 15.252], [10.338, 9.343, 15.131], [7.278, 7.845, 17.478], [1.442, 8.257, 14.602], [9.916, 2.247, 13.315], [2.443, 8.974, 13.154], [2.942, 2.088, 17.247], [6.085, 6.908, 14.753], [8.298, 1.905, 17.919], [6.912, 0.315, 13.993], [4.32, 0.375, 12.063]]}, "structure_after_r2SCAN": {"cell_angstrom": [10.5, 10.5, 28.0], "elements": "O Si Si Si O O O Si O O O O O O O Si O O Si Si O O Si O O Si O O Si O Si O Si O Si O O O Si O O O O O Si Si O O O Si O O O O Si O O Si O O O O O Si O Si O Si Si Si O O O O Hf O O O Hf Hf O Hf O Hf Hf O O Hf O O O O Hf O O O O Hf Hf O O O Hf O O Hf O O O O Hf O Hf Hf O O Hf Hf Hf O O O O O O O O O Hf O O Hf Hf Hf Hf O O O O Hf O O O O Li O O Mg Mg Mg Mg O O Mg O O O Li Mg", "tags": "000101011001010100111011011100010111100000010000100101010111101011000101121212111112222212121112122222221121222112121211212212111121221211222111111111111111111", "positions_angstrom": [[7.743, 0.365, 5.613], [9.655, 6.299, 8.232], [7.18, 1.645, 6.488], [8.69, 7.317, 13.108], [1.966, 5.513, 5.815], [2.567, 4.138, 9.55], [10.245, 7.582, 7.447], [1.914, 9.13, 10.304], [0.873, 10.327, 10.791], [6.762, 8.245, 5.418], [7.498, 1.3, 8.066], [8.526, 0.186, 12.282], [8.402, 5.485, 7.581], [7.792, 8.133, 12.003], [0.429, 5.288, 8.153], [8.924, 1.766, 12.035], [3.124, 0.401, 6.839], [3.268, 7.054, 7.577], [4.058, 10.079, 14.824], [6.013, 3.197, 12.2], [4.666, 6.625, 12.494], [9.973, 4.476, 5.862], [4.504, 5.55, 11.289], [3.475, 6.448, 14.995], [5.882, 6.712, 7.406], [0.145, 6.588, 10.947], [8.15, 5.788, 13.295], [7.297, 9.953, 10.1], [1.796, 0.036, 7.709], [5.55, 1.588, 6.289], [4.544, 6.226, 8.164], [1.334, 7.632, 10.523], [3.195, 3.532, 8.256], [9.477, 6.625, 9.801], [1.938, 4.058, 11.0], [9.645, 1.807, 10.539], [0.676, 5.056, 11.132], [1.057, 1.199, 8.604], [6.973, 10.341, 8.615], [4.412, 6.795, 5.279], [4.245, 4.676, 7.782], [9.366, 8.758, 5.427], [4.045, 2.17, 8.364], [5.852, 3.752, 13.774], [7.913, 9.271, 6.008], [8.308, 4.665, 6.184], [7.144, 5.593, 5.38], [2.264, 9.379, 8.755], [3.129, 0.355, 13.686], [2.872, 6.86, 6.0], [5.365, 10.351, 8.257], [4.529, 6.302, 9.82], [7.734, 9.245, 7.656], [6.025, 10.06, 12.382], [6.051, 6.814, 5.794], [1.582, 2.44, 11.1], [7.751, 3.126, 6.158], [7.387, 9.659, 11.696], [3.14, 9.329, 11.315], [4.248, 8.679, 13.978], [3.176, 4.712, 11.826], [1.903, 3.441, 7.244], [10.134, 7.149, 12.349], [0.908, 4.65, 6.721], [5.728, 4.472, 11.234], [4.64, 7.083, 14.064], [0.64, 10.018, 6.738], [0.274, 8.526, 6.247], [4.538, 0.976, 7.407], [0.661, 1.351, 10.216], [1.712, 7.989, 5.609], [7.495, 2.593, 11.948], [0.694, 8.919, 16.869], [2.035, 5.638, 20.688], [9.952, 2.388, 18.412], [10.008, 2.143, 20.482], [0.374, 0.446, 18.6], [2.036, 9.139, 20.691], [4.414, 1.929, 18.401], [4.845, 5.703, 18.281], [5.743, 2.213, 16.927], [10.291, 5.672, 18.327], [8.142, 3.759, 15.622], [3.502, 9.137, 22.088], [6.166, 0.394, 20.986], [7.281, 2.145, 20.689], [4.754, 5.643, 20.504], [6.166, 7.392, 20.987], [3.289, 0.144, 18.542], [4.797, 0.391, 22.461], [3.554, 7.347, 17.747], [7.612, 3.894, 22.505], [9.872, 8.857, 18.367], [5.819, 3.882, 18.931], [0.86, 3.895, 18.855], [7.279, 9.144, 20.692], [5.777, 9.139, 16.747], [3.502, 2.137, 22.088], [8.758, 2.142, 22.069], [10.051, 7.393, 22.436], [7.61, 0.395, 22.504], [10.007, 5.642, 20.481], [3.5, 5.637, 22.086], [4.753, 9.143, 20.505], [5.263, 0.618, 15.022], [1.618, 0.395, 16.887], [2.354, 7.387, 22.505], [8.047, 0.672, 15.198], [2.354, 3.888, 22.504], [4.797, 7.389, 22.462], [0.922, 0.388, 20.969], [3.16, 9.637, 16.125], [2.098, 7.402, 16.118], [0.922, 3.887, 20.967], [0.593, 0.514, 15.203], [2.353, 0.387, 22.509], [7.217, 3.589, 17.419], [8.758, 5.641, 22.069], [2.039, 3.778, 16.409], [3.551, 4.39, 17.611], [10.052, 3.889, 22.437], [0.747, 7.341, 18.936], [10.049, 0.392, 22.437], [4.797, 3.891, 22.463], [1.049, 5.698, 16.624], [4.754, 2.144, 20.506], [5.824, 0.403, 18.81], [8.826, 8.075, 14.498], [4.558, 9.08, 18.318], [8.936, 7.053, 17.821], [2.036, 2.136, 20.691], [7.008, 5.105, 14.683], [0.921, 7.388, 20.967], [8.757, 9.142, 22.069], [6.911, 0.388, 16.721], [7.28, 5.643, 20.69], [0.305, 2.613, 16.608], [2.581, 3.22, 14.662], [7.612, 7.392, 22.503], [6.166, 3.893, 20.987], [10.007, 9.142, 20.482], [5.95, 7.444, 18.851], [8.25, 9.516, 17.525], [6.359, 5.442, 16.849], [1.362, 1.731, 13.799], [4.821, 2.118, 12.2], [8.839, 4.175, 18.444], [4.254, 2.345, 14.167], [9.456, 2.019, 15.108], [10.237, 9.249, 14.992], [7.183, 7.728, 17.156], [1.36, 8.18, 14.464], [9.886, 2.245, 13.206], [2.379, 8.976, 13.092], [2.848, 2.001, 17.057], [6.071, 6.899, 14.728], [8.2, 1.775, 17.736], [6.827, 0.418, 13.852], [4.335, 0.261, 11.942]]}, "run_times": ["melt and quench of 2 cells with the learned potential PET-MAD, 64 runs (159 atoms): 2,486 to 4,878 s each on 4 vCPUs (AMD EPYC, Intel Xeon).", "r²SCAN relaxation, 127 runs (159 atoms): 87 to 1,360 s each on 16 vCPUs (AMD EPYC, Intel Xeon).", "HSE06 single point, 4 runs (159 atoms): 569 to 758 s each on 16 vCPUs (Intel Xeon)."]}